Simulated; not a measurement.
{"material": "amorphous SiO₂/largely crystalline HfO₂ with an oxide layer of 50% La and 50% Sm", "family": "dipole layers between amorphous silica and largely crystalline hafnia", "design": {"dopant": "La", "codopant": "Sm", "share": 50}, "added_cations_1e14_per_cm2": {"La": 3.63, "Sm": 3.63}, "method": "Learned potentials made this structure. NEP89 quenched the two films, and PET-MAD relaxed them, and then, with every mass set to 25 u, melted the middle of the stack at 5000 K, held it at 3200 K for 4.5 ps, cooled it to 1400 K in 9 ps and then to 100 K, and relaxed it. r²SCAN in our DFT code at 500 eV (PAW, Γ point, dipole correction) then relaxed it for up to 12 steps, towards 0.12 eV/Å. Atoms tagged 0 stayed where the potentials put them, and those tagged 2 moved as one body. The undoped stacks' and crystalline oxides' values were calculated beforehand in our DFT code, with the same PAW files. A threshold shift is the vacuum step of a blank, which is the same stack with a layer of HfO₂, less this stack's. The learned potential is poor for open 4f shells, so it melted Y in place of Sm, and only the DFT relaxation tells the two apart. There Sm is trivalent, with its 4f electrons held in the core, so their levels are left out of the gap.", "check_against_measurements": "This method missed its check: for six elements, differences between mean shifts were 0.32 V off, where 0.25 was allowed and predicting no change gives 0.44. That supports a large change's direction, and not its size. The other quantities are unchecked. No measured shift was compared for Sm.", "limits": "There is no silicon channel, gate metal or fixed charge, and the layer was put at the interface by hand. The potentials have no explicit long-range electrostatics. PET-MAD's energies favour large dipoles more than r²SCAN's do, so it probably exaggerates differences between layers. The slab's free faces can set its gap. The melt's height is fixed by an assumed volume for each oxide, which the added thickness mostly repeats.", "note": "This is one small glass. Its step scatters from glass to glass by 0.6 to 1.2 V, depending on the layer, so only the mean of many is a prediction. A state's shares are as our DFT code divides it among the atoms, and another division would give other shares.", "caution": "Some of these results are doubtful; see the notes after them.", "zero_of_the_shifts": "The blank only adds HfO₂ to HfO₂, which should shift nothing, yet its vacuum step lies 0.26 ± 0.05 V from that of the stack with no layer, for an unknown cause. So the zero of these shifts is unsure by about that much, and those from the blank were mostly more negative than the measured ones.", "threshold_shift_of_all_cells_V": {"mean": -0.546, "standard_error": 0.072, "cells": 128, "mean_from_the_stack_with_no_layer": -0.282}, "r2SCAN": {"vacuum_step_hafnia_less_silica_eV": -1.192, "slab_gap_eV": 3.765, "highest_filled_state_shares": {"O": 0.96, "Si": 0.0, "Hf": 0.04, "Sm": 0.0, "La": 0.0}, "lowest_empty_state_shares": {"O": 0.44, "Si": 0.0, "Hf": 0.51, "Sm": 0.0, "La": 0.05}, "threshold_shift_V": 0.137, "largest_force_left_eV_per_angstrom": 0.079, "dopants": {"La": {"effective_coordination_number": 5.35, "oxygen_bond_angstrom": 2.429, "share_of_its_oxygens_on_Si": 0.33, "share_of_its_oxygens_on_Hf": 0.61}, "Sm": {"effective_coordination_number": 5.31, "oxygen_bond_angstrom": 2.336, "share_of_its_oxygens_on_Si": 0.61, "share_of_its_oxygens_on_Hf": 0.28}}, "Si_O_Si_bridges": 42, "oxygens_on_one_Si": 12, "O_O_bonds": 0}, "structure_from_the_learned_potentials": {"cell_angstrom": [10.5, 10.5, 30.0], "elements": "O Si O O O Si Si Si Si O O Si O O Si O O Si O O O Si O O O O O Si Si Si O O O O O Si O Si O Si O O O Si Si O O O Si Si O O Si O Si O O O O O O Si O O Si O O O O O O Si Hf O O Hf O Hf O Hf O O Hf O Hf O O O O O Hf Hf Hf O O Hf O O O Hf O Hf O Hf O O O O Hf Hf Hf Hf O Hf O O O Hf O O O O O Hf O Hf O O O O Hf O O O O Hf O O O O O Hf O O Sm O Sm O O La O O La O Sm La O O La O O O O Sm", "tags": "00010110100001111010110111100011010001011100000110011110100001100101011122221121112222111111222122112222111122111222211221212211111221112122221111111111111111111111", "positions_angstrom": [[9.705, 2.914, 5.564], [5.353, 4.503, 6.975], [2.316, 9.972, 6.089], [6.175, 3.67, 10.93], [0.91, 6.389, 7.905], [9.206, 0.32, 11.885], [5.55, 2.82, 14.098], [0.956, 6.766, 6.306], [2.116, 8.578, 11.309], [6.154, 0.969, 8.171], [7.594, 1.298, 6.002], [10.492, 2.656, 8.715], [0.578, 3.699, 7.619], [5.393, 10.006, 10.247], [4.818, 2.756, 11.29], [1.799, 7.391, 10.26], [7.6, 8.682, 10.193], [9.18, 1.547, 6.341], [4.435, 1.84, 10.022], [6.654, 5.392, 6.596], [1.275, 3.168, 11.74], [4.819, 8.295, 12.995], [1.204, 1.643, 9.093], [2.936, 9.854, 16.144], [9.247, 9.924, 13.221], [5.093, 2.009, 12.697], [9.522, 4.318, 12.629], [7.882, 5.614, 7.601], [3.874, 9.891, 6.626], [2.011, 6.292, 9.091], [2.079, 9.994, 10.485], [6.568, 6.168, 10.431], [5.508, 2.968, 6.458], [1.931, 5.578, 12.542], [10.183, 0.298, 5.991], [0.75, 9.684, 6.554], [4.953, 0.424, 5.923], [7.917, 7.139, 9.924], [9.308, 1.839, 7.94], [2.222, 4.448, 11.439], [4.812, 9.168, 14.408], [3.739, 3.92, 11.497], [0.666, 5.363, 5.482], [6.073, 1.426, 6.605], [3.725, 6.947, 6.788], [9.153, 5.271, 6.757], [5.13, 4.514, 8.596], [1.99, 4.885, 9.87], [10.157, 3.203, 11.664], [10.303, 4.247, 6.298], [4.221, 5.457, 6.331], [9.816, 3.236, 10.076], [0.901, 0.085, 9.554], [4.591, 7.676, 16.587], [6.331, 4.708, 9.688], [3.804, 10.355, 8.19], [9.646, 1.824, 12.412], [2.442, 7.147, 5.852], [4.506, 8.368, 6.551], [0.769, 9.697, 8.188], [0.193, 8.203, 6.089], [6.71, 9.661, 11.073], [7.626, 0.438, 11.45], [7.91, 7.113, 8.252], [4.909, 0.551, 9.14], [3.593, 8.591, 12.0], [7.689, 4.542, 8.822], [10.073, 0.04, 10.528], [3.37, 6.848, 8.384], [4.871, 4.292, 14.066], [9.132, 6.652, 10.801], [3.777, 8.582, 15.582], [0.905, 6.542, 24.079], [0.897, 2.54, 22.511], [0.905, 5.066, 22.695], [4.403, 1.288, 24.091], [2.675, 2.108, 17.106], [5.725, 8.095, 18.222], [2.655, 5.392, 24.511], [0.758, 10.222, 20.332], [9.912, 8.894, 20.809], [4.782, 6.502, 19.088], [6.153, 3.952, 22.985], [6.155, 0.14, 24.518], [0.902, 1.285, 24.091], [7.901, 10.319, 22.697], [1.388, 4.329, 18.638], [2.647, 3.738, 20.841], [5.876, 8.548, 20.268], [3.942, 9.135, 18.672], [3.315, 5.002, 19.099], [4.315, 1.962, 20.368], [7.904, 6.541, 24.082], [4.4, 7.789, 22.504], [0.903, 10.32, 22.69], [9.541, 0.582, 17.26], [2.652, 2.582, 24.465], [7.898, 2.542, 22.505], [7.111, 3.236, 13.86], [2.906, 0.307, 17.937], [6.156, 7.831, 24.459], [7.902, 1.29, 24.089], [4.404, 10.316, 22.702], [2.653, 3.95, 22.989], [9.972, 4.214, 20.85], [10.064, 1.276, 20.704], [4.689, 1.259, 18.421], [10.122, 2.533, 18.34], [6.153, 9.203, 22.987], [9.652, 9.206, 22.975], [1.092, 3.296, 16.777], [4.964, 2.988, 17.259], [8.235, 0.376, 18.743], [4.404, 6.536, 24.086], [2.647, 7.834, 24.456], [9.646, 2.586, 24.467], [7.899, 7.791, 22.496], [0.796, 2.927, 20.172], [8.128, 1.147, 15.848], [9.654, 5.397, 24.509], [4.402, 5.065, 22.696], [1.502, 4.351, 15.227], [9.654, 7.837, 24.446], [3.948, 7.942, 20.391], [4.4, 2.538, 22.506], [2.652, 9.202, 22.981], [2.709, 7.697, 14.781], [6.764, 3.828, 17.291], [9.539, 9.373, 16.168], [7.184, 8.275, 16.891], [8.505, 3.984, 18.248], [9.654, 0.142, 24.507], [6.154, 5.39, 24.51], [5.973, 1.046, 20.893], [2.375, 1.244, 19.933], [7.891, 1.304, 20.454], [2.649, 0.14, 24.51], [9.444, 4.185, 16.344], [7.903, 5.069, 22.694], [0.906, 7.791, 22.493], [6.15, 2.583, 24.46], [9.651, 3.954, 22.99], [9.034, 5.875, 18.59], [2.495, 9.248, 20.93], [9.097, 2.816, 14.681], [5.218, 2.033, 15.448], [10.204, 6.524, 12.747], [0.084, 7.234, 14.77], [3.744, 4.598, 17.136], [0.833, 9.338, 14.63], [7.666, 3.073, 19.808], [4.78, 3.611, 19.397], [8.981, 6.719, 16.207], [0.972, 8.47, 12.421], [6.673, 5.353, 12.967], [0.041, 6.495, 20.399], [0.212, 1.664, 15.846], [0.863, 10.275, 18.314], [7.431, 9.715, 14.97], [2.381, 6.575, 20.074], [4.99, 6.738, 13.273], [8.111, 6.477, 13.974], [6.244, 8.923, 12.443], [3.115, 5.544, 14.56]]}, "structure_after_r2SCAN": {"cell_angstrom": [10.5, 10.5, 30.0], "elements": "O Si O O O Si Si Si Si O O Si O O Si O O Si O O O Si O O O O O Si Si Si O O O O O Si O Si O Si O O O Si Si O O O Si Si O O Si O Si O O O O O O Si O O Si O O O O O O Si Hf O O Hf O Hf O Hf O O Hf O Hf O O O O O Hf Hf Hf O O Hf O O O Hf O Hf O Hf O O O O Hf Hf Hf Hf O Hf O O O Hf O O O O O Hf O Hf O O O O Hf O O O O Hf O O O O O Hf O O Sm O Sm O O La O O La O Sm La O O La O O O O Sm", "tags": "00010110100001111010110111100011010001011100000110011110100001100101011122221121112222111111222122112222111122111222211221212211111221112122221111111111111111111111", "positions_angstrom": [[9.705, 2.914, 5.564], [5.353, 4.503, 6.975], [2.316, 9.972, 6.089], [6.212, 3.619, 10.878], [0.91, 6.389, 7.905], [9.241, 0.302, 11.83], [5.591, 2.746, 14.023], [0.956, 6.766, 6.306], [2.183, 8.599, 11.264], [6.154, 0.969, 8.171], [7.594, 1.298, 6.002], [10.492, 2.656, 8.715], [0.578, 3.699, 7.619], [5.411, 10.024, 10.247], [4.835, 2.742, 11.246], [1.764, 7.395, 10.254], [7.622, 8.703, 10.121], [9.18, 1.547, 6.341], [4.404, 1.844, 9.982], [6.654, 5.392, 6.596], [1.324, 3.167, 11.698], [4.874, 8.261, 12.917], [1.204, 1.643, 9.093], [3.001, 9.88, 16.009], [9.267, 9.904, 13.163], [5.074, 1.96, 12.636], [9.543, 4.298, 12.569], [7.882, 5.614, 7.601], [3.874, 9.891, 6.626], [2.011, 6.292, 9.091], [2.148, 10.009, 10.43], [6.511, 6.18, 10.379], [5.508, 2.968, 6.458], [2.002, 5.582, 12.497], [10.183, 0.298, 5.991], [0.75, 9.684, 6.554], [4.953, 0.424, 5.923], [7.878, 7.14, 9.909], [9.308, 1.839, 7.94], [2.28, 4.448, 11.412], [4.894, 9.182, 14.307], [3.801, 3.944, 11.457], [0.666, 5.363, 5.482], [6.073, 1.426, 6.605], [3.725, 6.947, 6.788], [9.153, 5.271, 6.757], [5.13, 4.514, 8.596], [2.016, 4.881, 9.848], [10.209, 3.198, 11.618], [10.303, 4.247, 6.298], [4.221, 5.457, 6.331], [9.826, 3.271, 10.049], [0.932, 0.082, 9.54], [4.565, 7.633, 16.451], [6.327, 4.699, 9.675], [3.804, 10.355, 8.19], [9.734, 1.791, 12.324], [2.442, 7.147, 5.852], [4.506, 8.368, 6.551], [0.769, 9.697, 8.188], [0.193, 8.203, 6.089], [6.749, 9.666, 11.028], [7.661, 0.446, 11.4], [7.91, 7.113, 8.252], [4.909, 0.551, 9.14], [3.689, 8.547, 11.872], [7.689, 4.542, 8.822], [10.098, -0.018, 10.486], [3.37, 6.848, 8.384], [4.947, 4.229, 14.067], [9.038, 6.612, 10.827], [3.822, 8.6, 15.439], [0.889, 6.449, 23.89], [0.881, 2.447, 22.322], [0.889, 4.972, 22.506], [4.387, 1.195, 23.902], [2.746, 2.087, 17.016], [5.744, 8.044, 18.091], [2.639, 5.299, 24.322], [0.754, 10.136, 20.168], [9.9, 8.812, 20.617], [4.777, 6.442, 18.912], [6.136, 3.858, 22.796], [6.139, 0.047, 24.328], [0.885, 1.192, 23.902], [7.885, 10.226, 22.508], [1.377, 4.288, 18.49], [2.643, 3.676, 20.663], [5.884, 8.46, 20.131], [3.971, 9.098, 18.528], [3.307, 4.947, 18.934], [4.326, 1.903, 20.196], [7.887, 6.448, 23.892], [4.384, 7.696, 22.314], [0.887, 10.227, 22.5], [9.547, 0.537, 17.175], [2.636, 2.489, 24.276], [7.882, 2.448, 22.316], [7.146, 3.124, 13.731], [2.933, 0.266, 17.819], [6.14, 7.738, 24.27], [7.886, 1.197, 23.9], [4.388, 10.223, 22.513], [2.637, 3.857, 22.8], [9.944, 4.116, 20.668], [10.065, 1.191, 20.534], [4.736, 1.203, 18.276], [10.14, 2.452, 18.202], [6.137, 9.11, 22.798], [9.636, 9.113, 22.786], [1.13, 3.23, 16.653], [4.986, 2.943, 17.123], [8.236, 0.234, 18.631], [4.388, 6.443, 23.897], [2.631, 7.741, 24.267], [9.629, 2.493, 24.278], [7.883, 7.698, 22.307], [0.786, 2.844, 20.01], [8.164, 1.134, 15.803], [9.638, 5.303, 24.32], [4.386, 4.972, 22.507], [1.447, 4.191, 15.026], [9.637, 7.744, 24.257], [3.941, 7.872, 20.217], [4.384, 2.444, 22.317], [2.636, 9.109, 22.792], [2.767, 7.78, 14.571], [6.781, 3.806, 17.127], [9.534, 9.334, 16.092], [7.171, 8.232, 16.74], [8.499, 3.936, 18.13], [9.638, 0.049, 24.318], [6.137, 5.297, 24.32], [5.959, 0.968, 20.747], [2.383, 1.172, 19.798], [7.881, 1.185, 20.316], [2.632, 0.046, 24.321], [9.533, 4.18, 16.318], [7.886, 4.976, 22.505], [0.889, 7.698, 22.304], [6.134, 2.489, 24.271], [9.635, 3.86, 22.801], [8.972, 5.836, 18.519], [2.48, 9.159, 20.75], [9.201, 2.825, 14.582], [5.276, 1.918, 15.355], [10.317, 6.559, 12.731], [0.233, 7.243, 14.817], [3.724, 4.567, 16.949], [0.872, 9.407, 14.609], [7.652, 2.93, 19.617], [4.78, 3.567, 19.226], [9.055, 6.761, 16.184], [1.064, 8.575, 12.4], [6.791, 5.334, 12.9], [0.025, 6.415, 20.238], [0.298, 1.545, 15.753], [0.902, 10.195, 18.157], [7.438, 9.712, 14.879], [2.38, 6.513, 19.888], [5.046, 6.717, 13.242], [8.218, 6.491, 14.012], [6.317, 8.866, 12.37], [3.175, 5.522, 14.642]]}, "notes_on_the_results": {"known_limit": "Where our DFT code holds a lanthanide's 4f shell in the core, it uses pslibrary's PAW files with an added f projector. That projector was set by agreement with VASP, so a repeat in VASP isn't wholly independent. "}, "run_times": ["melt and quench of 2 cells with the learned potential PET-MAD, 64 runs (164 atoms): 2,513 to 6,662 s each on 4 vCPUs (AMD EPYC, Intel Xeon).", "r²SCAN relaxation in our DFT code, 128 runs (164 atoms): 166 to 1,082 s each on 16 vCPUs (AMD EPYC, Intel Xeon).", "HSE06 single point in our DFT code, 4 runs (164 atoms): 564 to 1,004 s each on 16 vCPUs (AMD EPYC, Intel Xeon)."]}